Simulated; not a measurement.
{"subject": "Diffusion of one Pd adatom on Zn(0001)", "series": ["Adatoms on Zn(0001), in which the adatom changes", "Pd adatoms on metals' close-packed faces, in which the substrate's metal changes"], "substrate": "The cell has Zn₆₄ and one adatom, in 10.38 × 10.38 Å at 60°, and is 22.8 Å high. It was cut from the hcp crystal (a = 2.594 Å in r²SCAN+rVV10, and r²SCAN+rVV10's c/a of 1.881), with close-packed rows along x, and its lowest 32 atoms are held. The clean slab was relaxed in each semilocal method, also from one random shake, which found nothing lower by over 0.02 eV. No other reconstruction was tried, whatever the real face does.", "method": {"r²SCAN+rVV10": "Plane-wave PAW in the DFT code, with a cutoff of 450 eV (the middle of a smooth one), 3 × 3 k-points centred on Γ, Gaussian smearing of 0.15 eV extrapolated to zero, and a dipole correction. Sites and saddles were run without spin, unless a test of each found a lower magnetic state. Each site and saddle is converged to 0.03 eV/Å on DFT's own forces, and each saddle's DFT curvature along its path is negative or nearly zero, unless a doubt says otherwise. Forces had an SCF tolerance of 1e-6 eV an atom, which is looser than the default. Each energy had the default, and the program's search for lower electronic states.", "PBEsol": "Converged in the same way at its own lattice constant (+0.1%), with a cutoff of 420 eV. Its points began at r²SCAN+rVV10's, and it had no search of its own for other sites or paths.", "RPBE": "Converged in the same way at its own lattice constant (+3.2%), with a cutoff of 420 eV. r²SCAN+rVV10's points didn't give its barriers, so it had a search of its own, from those paths.", "search": "The learned potential PET-MAD-S v1.6.0 and then PET-OMAD-S v1.0.0, corrected to this case's 15 r²SCAN+rVV10 points, proposed the structures. From 6 unlike places it found 1 site and traced 2 paths between sites, and 2 exchanges with one surface atom, of which DFT followed the lowest if it came within about 0.6 eV of the hops. Every energy here is DFT's, but which sites a saddle joins, and the stability of each point in other directions, rest on that corrected potential. An exchange that DFT didn't follow can still end far below the adatom's lowest site.", "left_out": "The energies have no zero-point or thermal part, and no spin–orbit coupling. The cell is neutral, and the surface has no defects but those named."}, "known_errors": ["Against 87 measured barriers on flat faces, mostly of metals, r²SCAN+rVV10's median error is 26% (0.08 eV), more often too high than too low, which misses our mark of 20%. Between cases that share an adatom or a substrate and differ by over 0.1 eV, it has the right order in 169 of 186 pairs, with a mean error of 47% of the mean difference. The measurements have errors too, and those of different laboratories sometimes differ severalfold. On the 67 that all three have, the median errors are 25% in r²SCAN+rVV10, 26% in PBEsol and 19% in RPBE.", "Against 26 measured adsorption energies of metal atoms, nearly all on metals, r²SCAN+rVV10's median error is 26% (0.53 eV; always guessing the measured median gives 15%), and it binds too strongly in 21. That misses our mark of 10%.", "A harder search from other starts, begun on another potential, was made for 24 random cases of this sort. It changed none of 31 barriers by over 0.03 eV, and 2 more had a value in only one of the searches. Rearranged structures are only met by chance, and it met one over 0.1 eV below the usual search's lowest in 1 of those cases. In one its lowest site was 1.6 eV (20%) higher.", "In 15 random cases on flat metals, two more layers with a finer k-mesh and more vacuum changed barriers by a mean of 0.01 eV (2% of their mean size) and at most 0.03 eV, and adsorption energies by a mean of 0.04 eV (1% or less of their mean size) and at most 0.14 eV. In 1 case the larger cell gave no barrier. In one more the two cells' lowest sites were unlike structures, 2.8 eV apart.", "In 11 random cases on flat metals, a wider cell changed barriers by a mean of 0.01 eV (3% of their mean size) and at most 0.07 eV, and adsorption energies by a mean of 0.04 eV (1% of their mean size) and at most 0.11 eV. In one more the two cells' lowest sites were unlike structures, 1.1 eV apart."], "meanings": "An adsorption energy is from the clean slab and the free atom, and is negative where the atom binds. A barrier for hopping is the highest saddle on the lowest route that was found from the adatom's lowest site to a copy of it, less that site's energy. A structure counts as rearranged, and not as a site, if an atom of the slab has left its place, or if the adatom lies over 2 Å below where it would touch the slab from above (by covalent radii).", "energies_eV": {"barrier for hopping, in the easiest direction": {"r²SCAN+rVV10": 0.062, "PBEsol": 0.049, "RPBE": 0.017}, "adsorption energy": {"r²SCAN+rVV10": -3.428, "PBEsol": -3.456, "RPBE": -2.524}}, "agreement_between_methods": ["The barrier for hopping spans 0.045 eV among these 3 methods, or 105% of their mean size.", "The adsorption energy spans 0.932 eV among these 3 methods, or 30% of their mean size.", "They agree on the sign of each energy that more than one of them gives."], "rates_per_second": {"about": "At 25, 100, 250 and 400 °C, for crossing one copy of that saddle from the site that its barrier counts from, by transition-state theory with no tunnelling or recrossing. Every method takes r²SCAN+rVV10's prefactors, which treat the adatom alone, on a held slab, as a quantum harmonic oscillator. The prefactors haven't been checked against measurements, and an error of 0.1 eV in a barrier changes a rate 49-fold at 25 °C and 5.6-fold at 400 °C.", "hopping, in the easiest direction": {"prefactor": "2.1e12, 2.1e12, 2.1e12, 2.1e12 (from vibrations of 2.1, 3.2 and 4.9 THz at the site, and 3.1 and 5.0 THz across the saddle)", "note": "The barrier is under 3 kT from 25 °C in r²SCAN+rVV10, PBEsol and RPBE. The motion is then no longer by separate hops, and the rate is only a scale.", "r²SCAN+rVV10": "1.9e11, 3.1e11, 5.4e11, 7.3e11", "PBEsol": "3.2e11, 4.6e11, 7.2e11, 9.1e11", "RPBE": "1.1e12, 1.3e12, 1.5e12, 1.6e12", "fastest_over_slowest": "5.8, 4.1, 2.7, 2.2"}}, "routes_in_r²SCAN+rVV10": {"barrier for hopping, in the easiest direction": "Routes of this height span the whole plane. On the corrected potential one of them has 2 moves, of 1.2 and 1.4 Å, and advances by (1.3, -2.2) Å."}, "sites_and_saddles_in_r²SCAN+rVV10": {"lowest site": {"place": "a bridge", "nearest_neighbours_A": "2 Zn at 2.39, 1 Zn at 2.60, 1 Zn at 2.64", "height_over_the_clean_slab's_outermost_atom_A": 1.63, "most_displaced_atom_of_the_slab": "Zn, by 0.31 Å", "adatom's_Bader_charge_e": -0.39, "adatom's_Hirshfeld_moment_muB": 0.0, "change_in_the_work_function_eV": -0.19, "atoms_around_the_adatom_A": "Pd 0.00 0.00 0.00; Zn 1.46 -0.03 -1.90; Zn -1.47 -0.03 -1.89; Zn 0.00 2.20 -1.39; Zn 0.00 -2.23 -1.41; Zn 2.61 2.24 -1.63; Zn -2.62 2.24 -1.63; Zn 2.61 -2.31 -1.64; Zn -2.62 -2.31 -1.64; Zn -0.01 0.72 -4.08"}, "saddle of the hop": {"energy_over_the_lowest_site_eV": 0.062, "place": "0.7 Å from an fcc hollow (above no atom of the second layer)", "nearest_neighbours_A": "1 Zn at 2.34, 2 Zn at 2.48", "height_over_the_clean_slab's_outermost_atom_A": 1.56, "most_displaced_atom_of_the_slab": "Zn, by 0.57 Å", "adatom's_Bader_charge_e": -0.39, "adatom's_Hirshfeld_moment_muB": 0.0, "change_in_the_work_function_eV": -0.16, "adatom's_rough_share_of_the_motion_along_the_path": 0.63, "atoms_around_the_adatom_A": "Pd 0.00 0.00 0.00; Zn 0.90 0.52 -2.10; Zn -0.63 -1.91 -1.45; Zn -1.97 0.41 -1.46; Zn 1.97 -1.79 -1.35; Zn -0.57 2.60 -1.35; Zn 2.05 2.69 -1.53; Zn 3.35 0.43 -1.53; Zn -3.22 -1.86 -1.58"}}, "in_the_other_searches": {"RPBE": {"lowest site": {"place": "a bridge", "nearest_neighbours_A": "2 Zn at 2.46, 1 Zn at 2.64, 1 Zn at 2.69", "size_of_the_adatom's_moment_muB": 0.0}, "saddle of the easiest hop": {"place": "0.7 Å from the site atop an atom", "nearest_neighbours_A": "1 Zn at 2.39, 1 Zn at 2.52, 1 Zn at 2.60, 1 Zn at 2.74", "size_of_the_adatom's_moment_muB": 0.0}}}, "clean_surface": {"work_function_eV": {"r²SCAN+rVV10": 3.97, "PBEsol": 3.94, "RPBE": 3.68}, "top_layer's_d_band_centre_from_the_Fermi_level_eV": {"r²SCAN+rVV10": {"Zn": -7.55}}}, "free_atom": {"moment_muB": {"r²SCAN+rVV10": 0.0, "PBEsol": 0.0, "RPBE": 0.0}}, "run_times": ["r²SCAN+rVV10 relaxation of a bulk metal in the DFT code (2 atoms): 10 s on 8 vCPUs (AMD EPYC).", "r²SCAN+rVV10 relaxation of a clean slab (64 atoms): 138 s on 16 vCPUs (AMD EPYC).", "search for sites and paths on the learned potential PET-MAD-S v1.6.0 (65 atoms): 160 s on 8 vCPUs (Intel Xeon).", "r²SCAN+rVV10 single points that steer the search in the DFT code, 5 runs (65 atoms): 12 to 20 s each on one H100.", "search for sites and paths on the learned potential PET-OMAD-S v1.0.0, corrected to the DFT points so far, 6 runs (65 atoms): 77 to 295 s each on 8 vCPUs (AMD EPYC, Intel Xeon).", "r²SCAN+rVV10 points that settle a minimum, and its search for lower states, in the DFT code (65 atoms): 35 s on one H100.", "r²SCAN+rVV10 points that settle a saddle, and its search for lower states, in the DFT code, 2 runs (65 atoms): 28 to 32 s each on one H100.", "r²SCAN+rVV10 single point of a clean slab, with the search for lower states, in the DFT code (64 atoms): 156 s on 16 vCPUs (AMD EPYC).", "r²SCAN+rVV10 states of a free atom in the DFT code (1 atoms): 108 s on 8 vCPUs (AMD EPYC).", "r²SCAN+rVV10 single points for the adatom's vibrations in the DFT code, 2 runs (65 atoms): 21 to 23 s each on one H100.", "PBEsol relaxation of a bulk metal in the DFT code (2 atoms): 8 s on 8 vCPUs (AMD EPYC).", "PBEsol relaxation of a clean slab, 2 runs (64 atoms): 14 to 156 s each on 16 vCPUs (AMD EPYC).", "PBEsol single point of a clean slab, with the search for lower states, in the DFT code (64 atoms): 84 s on 16 vCPUs (AMD EPYC).", "PBEsol states of a free atom in the DFT code (1 atoms): 14 s on 8 vCPUs (AMD EPYC).", "PBEsol points that settle a minimum, and its search for lower states, in the DFT code (65 atoms): 21 s on one H100.", "PBEsol points that settle a saddle, and its search for lower states, in the DFT code, 2 runs (65 atoms): 24 to 27 s each on one H100.", "RPBE relaxation of a bulk metal in the DFT code (2 atoms): 8 s on 8 vCPUs (AMD EPYC).", "RPBE relaxation of a clean slab, 2 runs (64 atoms): 20 to 102 s each on 16 vCPUs (AMD EPYC, Intel Xeon).", "RPBE single point of a clean slab, with the search for lower states, in the DFT code (64 atoms): 134 s on 16 vCPUs (Intel Xeon).", "RPBE states of a free atom in the DFT code (1 atoms): 18 s on 8 vCPUs (AMD EPYC).", "RPBE points that settle a minimum, and its search for lower states, in the DFT code, 2 runs (65 atoms): 28 to 30 s each on one H100.", "RPBE points that settle a saddle, and its search for lower states, in the DFT code, 2 runs (65 atoms): 36 to 38 s each on one H100.", "RPBE single points that steer the search in the DFT code (65 atoms): 12 s on one H100."]}